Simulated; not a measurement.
{"formula": "AgMg2WO6", "space_group": "P2_1/c", "property": "electric field gradients and quadrupole couplings", "method": {"name": "r²SCAN", "program": "dft", "known_error": "In our tests on 74 crystals, none a known magnet or with a U, 83 quadrupole couplings lay typically 10% from the measured ones, but small ones can be far off, and in four salts with nearly degenerate d orbitals Fe's Mössbauer splittings were mostly 1.6 to 3 times too large."}, "notes": ["The gradients are for atoms at rest. Vzz is the tensor's principal value of largest size. A coupling is the size of eQVzz/h, for the isotope's tabulated quadrupole moment Q (Stone, IAEA, INDC(NDS)-0833, 2021). A site's number counts its element's sites in the structure's order.", "Spin–orbit coupling is left out, which can move the gradients at and beside W. In our tests it moved some heavy elements' by next to nothing, and Bi's in Bi₂Se₃ by over half.", "We haven't compared a gradient at W with measurement, so the known error doesn't cover it.", "The gradients are those of the magnetic state, whose order, uneven filling of the orbitals or slight distortion can give a site a gradient or an asymmetry that the structure's symmetry forbids. Where it makes a site's atoms differ, the largest is given. An NQR line leaves out the hyperfine field of that order, which would split it.", "The remaining notes are on the crystal's structure and ground state.", "r²SCAN can choose the wrong magnetic order, or give one to a crystal that really has none."], "caution": "The crystal's structure or ground state is in some doubt; see the notes after the results.", "structure": {"cell": {"a": 5.133, "b": 5.313, "c": 9.688, "beta": 121.1}, "sites": [["Ag", "2a", 0, 0, 0], ["Mg", "4e", 0.2109, 0.0276, 0.713], ["W", "2d", 0.5, 0, 0.5], ["O", "4e", 0.1547, 0.1683, 0.4744], ["O", "4e", 0.2132, 0.729, 0.3731], ["O", "4e", 0.4516, 0.1505, 0.3093]], "relaxed_in": "r²SCAN", "starting_structure": "a calculated one from the Materials Project"}, "values": {"sites": {"Ag": {"Vzz_1e21_V_per_m2": 6.61, "asymmetry": 0.55}, "Mg": {"Vzz_1e21_V_per_m2": -1.41, "asymmetry": 0.31, "Vzz_axis": "at 13° to its shortest bond (to O)", "isotope": "25Mg", "quadrupole_coupling_size_MHz": 6.79, "highest_NQR_line_MHz": 2.0}, "W": {"Vzz_1e21_V_per_m2": 22.7, "asymmetry": 0.54}, "O1": {"Vzz_1e21_V_per_m2": 6.25, "asymmetry": 0.24, "isotope": "17O", "quadrupole_coupling_size_MHz": 3.87, "highest_NQR_line_MHz": 1.15}, "O2": {"Vzz_1e21_V_per_m2": 4.22, "asymmetry": 0.35, "isotope": "17O", "quadrupole_coupling_size_MHz": 2.61, "highest_NQR_line_MHz": 0.766}, "O3": {"Vzz_1e21_V_per_m2": 1.07, "asymmetry": 0.5, "isotope": "17O", "quadrupole_coupling_size_MHz": 0.664, "highest_NQR_line_MHz": 0.191}}}, "ground_state": {"method": "r²SCAN", "program": "dft", "energy_above_hull_meV_per_atom": 111, "magnetic_order": "antiferromagnetic"}, "notes_on_the_results": {"notes": ["The remaining notes are on the crystal's structure and ground state.", "Another structure of this formula, one from the Materials Project in space group P1, lies 14 meV per atom below the crystal.", "Without a U, the gap in r²SCAN of a compound with moments on an open d shell can be several times too narrow."]}, "run_times": {"this_property": ["r²SCAN single point with electric field gradients (40 atoms, 200 k-points, spin-polarised): 1.9 min on 16 vCPUs (AMD EPYC)."]}}